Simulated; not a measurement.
{"material": "amorphous Ti₀.₇Hf₀.₃O₂ on InSb", "family": "amorphous insulators on silicon, germanium and other cubic channels", "design": {"channel": "InSb", "host": "Ti", "guest": "Hf", "share": 0.3, "nitrogen": 0}, "what": "one periodic stack of amorphous Ti₀.₇Hf₀.₃O₂ and InSb(001), with two interfaces", "formula": "Hf18In48Ti42O132Sb40", "method": "A stack is periodic, with two abrupt interfaces on InSb(001), and has no native oxide, interlayer, hydrogen or fixed charge. Both of the channel's faces end in In. The insulator has just enough extra anions to take the electrons of the faces' cut bonds. The insulator was melted and quenched between the faces by the learned potential PET-MAD, with every mass set to 25 u, under restraints that keep the channel whole, its back bonds free of anions, the anions apart and the film unpolarised. Then r²SCAN relaxed it for up to about eight steps at one k-point, with the channel's inner planes held, and lined up the two sides by the potentials at their atoms. The insulator's edges are medians over 6 cells of the glass alone, which PET-MAD quenched and r²SCAN relaxed. They are from PBE0 with 1/ε∞ of exact exchange, in one snapshot of PET-MAD's zero-point and 300 K vibrations. The channel's edges are HSE06's at r²SCAN's lattice, with the valence edge raised as spin–orbit coupling raises r²SCAN's. The code is our DFT code, but for the channel's lattice and spin–orbit shift and the glass's ε∞, which are VASP's.", "check_against_measurements": {"summary": "This method failed its check, against internal photoemission from one group on 12 channels and photoemission from seven groups on silicon. Between channels, a change in the insulator's conduction edge over the channel's valence edge was 0.68 eV off (root mean square), where 0.5 was allowed and predicting no change gives 0.70. A change of insulator was 0.69 eV off for electrons, against 0.64, and 0.87 for holes, against 0.92. Without silica, both were about twice as far off as predicting no change. Against internal photoemission, the conduction edges of insulators other than silica lay 0.5 eV too low on silicon, on average, and 0.5 eV too high on germanium. Barriers for holes were 0.7 eV too high on average, and Al₂O₃'s and HfO₂'s on silicon 0.9 to 2.3 eV too high. Nine of the alloy channels weren't compared, SiGe among them. The channel's gap, which the barrier for electrons subtracts, is unchecked, as are the density, the permittivity and the bonds.", "properties": {}}, "caveats": ["The potential feels no long-range field, and it sets where the ions near the interface end up, and so the interface's dipole. Melting eight pairs again in r²SCAN moved their mean barriers by up to 0.7 eV, and the standard errors leave that out.", "A stack has a gap if r²SCAN gives it over 0.3 eV at its one k-point. The others are averaged in, and the mean is unsound if they are the majority.", "By our own rule, a cell is partly crystallised if its cations' strongest Bragg peak is over half a perfect crystal's. Glassy ones have 0.15 to 0.4 of it, and some lie between.", "The hybrid's gaps of these glasses can miss those of real films by about 2 eV either way. Silica's is 9.9 eV against a measured 8.9 (Afanas'ev and Stesmans, 2000)."], "caution": "Some of these results are doubtful; see the notes after them.", "this_stack": {"electron_barrier_ev": 2.19, "hole_barrier_ev": 2.707, "r2scan_gap_at_one_k_point_ev": 1.03}, "mean_of_all_stacks": {"electron_barrier_ev": 1.978, "hole_barrier_ev": 2.922, "percent_with_a_gap": 100.0}, "partly_crystallised": false, "strongest_bragg_peak_of_the_cations": 0.162, "mean_atom_of_the_channel_faces": {"bonds_to_insulator_anions": 2.438, "bonds_to_insulator_cations": 0.562, "bonds_along_the_face": 0.0, "share_with_under_four_bonds": 0.0}, "largest_force_left_ev_angstrom": 0.273, "quench_ps": 13.8, "structure_from_learned_potential": {"lattice_angstrom": [[13.113, 0.0, 0.0], [0.0, 13.113, 0.0], [0.0, 0.0, 33.484]], "sites_fractional": [["In", 0.9786, 0.0267, 0.5065], ["In", 0.287, 0.2626, 0.4684], ["In", 0.05, 0.476, 0.5035], ["In", 0.2246, 0.751, 0.4716], ["In", 0.5452, 0.033, 0.487], ["In", 0.7505, 0.2489, 0.4825], ["In", 0.4914, 0.4932, 0.5025], ["In", 0.7803, 0.7246, 0.4893], ["Sb", 0.129, 0.3777, 0.4358], ["Sb", 0.3995, 0.1138, 0.4312], ["Sb", 0.1004, 0.901, 0.4411], ["Sb", 0.3887, 0.6298, 0.4448], ["Sb", 0.623, 0.392, 0.4449], ["Sb", 0.8794, 0.1203, 0.4385], ["Sb", 0.6407, 0.8676, 0.4466], ["Sb", 0.9041, 0.6033, 0.442], ["In", 0.9986, 0.2488, 0.3907], ["In", 0.2459, 0.9972, 0.3911], ["In", 0.9976, 0.7507, 0.393], ["In", 0.259, 0.5101, 0.3923], ["In", 0.5112, 0.2618, 0.3901], ["In", 0.7483, 0.9975, 0.3921], ["In", 0.508, 0.7576, 0.3935], ["In", 0.7588, 0.51, 0.3932], ["Sb", 0.125, 0.125, 0.3427], ["Sb", 0.375, 0.375, 0.3427], ["Sb", 0.125, 0.625, 0.3427], ["Sb", 0.375, 0.875, 0.3427], ["Sb", 0.625, 0.125, 0.3427], ["Sb", 0.875, 0.375, 0.3427], ["Sb", 0.625, 0.625, 0.3427], ["Sb", 0.875, 0.875, 0.3427], ["In", 0.0, 0.0, 0.2937], ["In", 0.25, 0.25, 0.2937], ["In", 0.0, 0.5, 0.2937], ["In", 0.25, 0.75, 0.2937], ["In", 0.5, 0.0, 0.2937], ["In", 0.75, 0.25, 0.2937], ["In", 0.5, 0.5, 0.2937], ["In", 0.75, 0.75, 0.2937], ["Sb", 0.125, 0.375, 0.2448], ["Sb", 0.375, 0.125, 0.2448], ["Sb", 0.125, 0.875, 0.2448], ["Sb", 0.375, 0.625, 0.2448], ["Sb", 0.625, 0.375, 0.2448], ["Sb", 0.875, 0.125, 0.2448], ["Sb", 0.625, 0.875, 0.2448], ["Sb", 0.875, 0.625, 0.2448], ["In", 0.0, 0.25, 0.1958], ["In", 0.25, 0.0, 0.1958], ["In", 0.0, 0.75, 0.1958], ["In", 0.25, 0.5, 0.1958], ["In", 0.5, 0.25, 0.1958], ["In", 0.75, 0.0, 0.1958], ["In", 0.5, 0.75, 0.1958], ["In", 0.75, 0.5, 0.1958], ["Sb", 0.125, 0.125, 0.1469], ["Sb", 0.375, 0.375, 0.1469], ["Sb", 0.125, 0.625, 0.1469], ["Sb", 0.375, 0.875, 0.1469], ["Sb", 0.625, 0.125, 0.1469], ["Sb", 0.875, 0.375, 0.1469], ["Sb", 0.625, 0.625, 0.1469], ["Sb", 0.875, 0.875, 0.1469], ["In", 0.9978, 0.9986, 0.0963], ["In", 0.2449, 0.253, 0.1], ["In", 0.9996, 0.4986, 0.0962], ["In", 0.2475, 0.7486, 0.0992], ["In", 0.502, 0.9987, 0.1003], ["In", 0.7454, 0.2553, 0.0972], ["In", 0.5031, 0.4999, 0.0968], ["In", 0.7565, 0.7437, 0.0956], ["Sb", 0.116, 0.3597, 0.0485], ["Sb", 0.3612, 0.1132, 0.056], ["Sb", 0.1219, 0.8655, 0.049], ["Sb", 0.3638, 0.6167, 0.0505], ["Sb", 0.6247, 0.3772, 0.0448], ["Sb", 0.8586, 0.1192, 0.0495], ["Sb", 0.6246, 0.8794, 0.0508], ["Sb", 0.8835, 0.6215, 0.0428], ["In", 0.0014, 0.2155, 0.0011], ["In", 0.2552, 0.985, 0.0021], ["In", 0.0042, 0.7562, 0.9909], ["In", 0.262, 0.4643, 0.0036], ["In", 0.4791, 0.2392, 0.0099], ["In", 0.7058, 0.0332, 0.9995], ["In", 0.4558, 0.7871, 0.0157], ["In", 0.7557, 0.4992, 0.9924], ["Ti", 0.3323, 0.1005, 0.9155], ["O", 0.5605, 0.8746, 0.903], ["O", 0.2687, 0.0353, 0.8348], ["O", 0.0632, 0.9971, 0.7225], ["O", 0.7381, 0.5248, 0.6718], ["Ti", 0.3198, 0.2231, 0.6413], ["Ti", 0.119, 0.0042, 0.6085], ["O", 0.6606, 0.1295, 0.509], ["O", 0.5931, 0.1019, 0.7492], ["O", 0.138, 0.1139, 0.5783], ["Hf", 0.8055, 0.2737, 0.7148], ["O", 0.3197, 0.1555, 0.6877], ["O", 0.0104, 0.9285, 0.6376], ["O", 0.8479, 0.2798, 0.8748], ["O", 0.3493, 0.9671, 0.6859], ["Hf", 0.6179, 0.8936, 0.7874], ["O", 0.8397, 0.0427, 0.5387], ["O", 0.4186, 0.1639, 0.9518], ["Ti", 0.345, 0.9734, 0.7989], ["O", 0.181, 0.8675, 0.6867], ["O", 0.3736, 0.8897, 0.979], ["Ti", 0.6648, 0.9502, 0.8924], ["O", 0.0312, 0.5657, 0.555], ["Ti", 0.2809, 0.8046, 0.5793], ["O", 0.1583, 0.7741, 0.8149], ["O", 0.1754, 0.6675, 0.882], ["O", 0.4834, 0.9856, 0.8099], ["O", 0.7359, 0.9363, 0.7505], ["Ti", 0.7196, 0.4082, 0.6451], ["O", 0.5627, 0.0769, 0.6696], ["O", 0.0581, 0.3232, 0.6604], ["O", 0.1493, 0.0835, 0.657], ["O", 0.8795, 0.4184, 0.726], ["Ti", 0.2553, 0.7745, 0.8609], ["Hf", 0.8469, 0.7679, 0.8458], ["O", 0.5949, 0.1322, 0.5854], ["O", 0.3733, 0.3579, 0.983], ["O", 0.6873, 0.4596, 0.8599], ["O", 0.9548, 0.222, 0.7205], ["O", 0.1867, 0.513, 0.9543], ["Ti", 0.0454, 0.1838, 0.6789], ["O", 0.5623, 0.318, 0.9374], ["O", 0.0418, 0.6736, 0.9378], ["O", 0.5374, 0.7712, 0.7737], ["Ti", 0.6956, 0.6127, 0.7148], ["Hf", 0.2151, 0.0384, 0.7134], ["O", 0.3436, 0.0638, 0.7557], ["Ti", 0.548, 0.6352, 0.9375], ["O", 0.6226, 0.0926, 0.8952], ["Ti", 0.6302, 0.029, 0.6264], ["O", 0.0545, 0.168, 0.505], ["Hf", 0.1677, 0.394, 0.8227], ["O", 0.5887, 0.6223, 0.888], ["Ti", 0.528, 0.3404, 0.6854], ["Ti", 0.7443, 0.1231, 0.5571], ["O", 0.2176, 0.2882, 0.61], ["O", 0.5358, 0.5029, 0.5634], ["Hf", 0.5692, 0.2569, 0.7655], ["O", 0.1458, 0.4916, 0.6259], ["O", 0.6018, 0.1417, 0.979], ["O", 0.7472, 0.7945, 0.8007], ["Ti", 0.4543, 0.4457, 0.6076], ["O", 0.5783, 0.6783, 0.7037], ["O", 0.7332, 0.9716, 0.9435], ["Ti", 0.8982, 0.3702, 0.9145], ["O", 0.1838, 0.4525, 0.8754], ["O", 0.4154, 0.8077, 0.5712], ["O", 0.688, 0.5538, 0.7633], ["Ti", 0.0714, 0.0106, 0.9412], ["O", 0.0906, 0.5318, 0.8088], ["Ti", 0.5171, 0.7993, 0.6107], ["Ti", 0.8096, 0.1884, 0.8371], ["O", 0.1897, 0.6357, 0.6771], ["O", 0.1522, 0.6809, 0.7537], ["O", 0.3835, 0.1294, 0.6108], ["O", 0.336, 0.8237, 0.8113], ["O", 0.2272, 0.9226, 0.761], ["O", 0.0734, 0.8723, 0.9495], ["O", 0.228, 0.9213, 0.6019], ["O", 0.2566, 0.2289, 0.5287], ["Ti", 0.5015, 0.7839, 0.7219], ["O", 0.3086, 0.3632, 0.8096], ["Hf", 0.2685, 0.5866, 0.6283], ["O", 0.9993, 0.4621, 0.9056], ["Ti", 0.4652, 0.1652, 0.5696], ["O", 0.9309, 0.8694, 0.8026], ["O", 0.5807, 0.9185, 0.6006], ["O", 0.4129, 0.5477, 0.64], ["O", 0.3528, 0.4003, 0.5019], ["O", 0.3213, 0.4692, 0.5837], ["O", 0.367, 0.7702, 0.8954], ["Ti", 0.1655, 0.1218, 0.8507], ["Hf", 0.856, 0.9972, 0.6501], ["Ti", 0.556, 0.1028, 0.8393], ["O", 0.4705, 0.1895, 0.8045], ["O", 0.8532, 0.0614, 0.8529], ["O", 0.2336, 0.6523, 0.5749], ["Hf", 0.9742, 0.9832, 0.8402], ["O", 0.353, 0.7716, 0.7255], ["O", 0.8884, 0.2032, 0.7945], ["O", 0.8777, 0.8132, 0.5223], ["Ti", 0.1168, 0.2203, 0.5461], ["O", 0.5501, 0.3697, 0.8102], ["O", 0.6727, 0.5967, 0.9553], ["Ti", 0.0667, 0.7681, 0.8992], ["Ti", 0.315, 0.8334, 0.6763], ["O", 0.9067, 0.4156, 0.5238], ["O", 0.1394, 0.1729, 0.7296], ["O", 0.9527, 0.4508, 0.6097], ["O", 0.2972, 0.7467, 0.6315], ["O", 0.7508, 0.4354, 0.5912], ["Ti", 0.7164, 0.5546, 0.8953], ["O", 0.6688, 0.3008, 0.6823], ["O", 0.466, 0.813, 0.6618], ["O", 0.7945, 0.4559, 0.9329], ["Ti", 0.1184, 0.6769, 0.5469], ["Hf", 0.6991, 0.4415, 0.801], ["Ti", 0.0794, 0.6459, 0.7062], ["Ti", 0.4306, 0.8623, 0.9251], ["O", 0.7602, 0.0856, 0.6123], ["O", 0.7709, 0.8549, 0.8858], ["O", 0.6025, 0.6934, 0.6029], ["O", 0.9953, 0.7031, 0.8538], ["O", 0.4007, 0.9864, 0.9016], ["O", 0.43, 0.3076, 0.5695], ["O", 0.9374, 0.2964, 0.9556], ["O", 0.7934, 0.2528, 0.5481], ["Hf", 0.9572, 0.4823, 0.773], ["O", 0.5412, 0.9254, 0.7284], ["O", 0.7769, 0.1214, 0.7049], ["O", 0.4006, 0.3904, 0.8897], ["O", 0.5058, 0.7563, 0.9584], ["Hf", 0.4288, 0.3151, 0.8391], ["Ti", 0.5491, 0.1807, 0.9286], ["O", 0.9512, 0.1232, 0.6503], ["O", 0.4052, 0.3338, 0.6497], ["Ti", 0.9545, 0.6008, 0.6029], ["O", 0.1477, 0.3819, 0.548], ["O", 0.1752, 0.8608, 0.8846], ["Ti", 0.3008, 0.3593, 0.55], ["O", 0.0518, 0.3599, 0.779], ["O", 0.7069, 0.9568, 0.6665], ["O", 0.5391, 0.4007, 0.7306], ["O", 0.8006, 0.64, 0.8711], ["Hf", 0.0368, 0.2057, 0.7739], ["Ti", 0.2432, 0.7909, 0.7694], ["O", 0.9729, 0.6006, 0.6587], ["O", 0.0848, 0.0856, 0.9871], ["O", 0.1967, 0.802, 0.5332], ["O", 0.8475, 0.4445, 0.8084], ["O", 0.2517, 0.1858, 0.8857], ["O", 0.0643, 0.0714, 0.8069], ["Hf", 0.931, 0.849, 0.5741], ["O", 0.4701, 0.1859, 0.8769], ["O", 0.8283, 0.6324, 0.59], ["O", 0.5765, 0.4199, 0.6369], ["Hf", 0.4528, 0.0734, 0.7124], ["O", 0.6854, 0.6266, 0.5216], ["O", 0.4427, 0.0845, 0.5288], ["O", 0.1262, 0.2444, 0.8276], ["Hf", 0.8545, 0.8239, 0.7487], ["O", 0.0469, 0.5139, 0.72], ["O", 0.8434, 0.3402, 0.6594], ["O", 0.9438, 0.6468, 0.7791], ["O", 0.0253, 0.7311, 0.5885], ["O", 0.0019, 0.2821, 0.5777], ["O", 0.6511, 0.9782, 0.8374], ["Hf", 0.9615, 0.4457, 0.6743], ["O", 0.9998, 0.7697, 0.7166], ["O", 0.9556, 0.8681, 0.8843], ["O", 0.4835, 0.2271, 0.7153], ["Ti", 0.4473, 0.4007, 0.9387], ["Ti", 0.8804, 0.3598, 0.569], ["O", 0.7157, 0.313, 0.7631], ["O", 0.6651, 0.1828, 0.8231], ["O", 0.9322, 0.0226, 0.9411], ["Ti", 0.0358, 0.8922, 0.692], ["Ti", 0.063, 0.6669, 0.8054], ["O", 0.8268, 0.89, 0.6101], ["O", 0.8889, 0.9193, 0.7016], ["O", 0.4629, 0.5322, 0.9523], ["Ti", 0.1198, 0.5375, 0.9102], ["O", 0.7856, 0.7127, 0.7205], ["O", 0.0303, 0.9582, 0.5605], ["Ti", 0.8594, 0.907, 0.9309], ["O", 0.8691, 0.818, 0.9693], ["O", 0.1314, 0.6306, 0.4952], ["Ti", 0.1031, 0.3733, 0.607], ["Hf", 0.6802, 0.5838, 0.5757], ["O", 0.0755, 0.0527, 0.8842], ["Ti", 0.6793, 0.0293, 0.7138], ["O", 0.2322, 0.038, 0.9437]]}, "structure_after_r2scan": {"lattice_angstrom": [[13.113, 0.0, 0.0], [0.0, 13.113, 0.0], [0.0, 0.0, 33.484]], "sites_fractional": [["In", 0.9778, 0.0318, 0.5054], ["In", 0.2872, 0.2653, 0.4691], ["In", 0.0441, 0.484, 0.5028], ["In", 0.2244, 0.7494, 0.4719], ["In", 0.5409, 0.0386, 0.4869], ["In", 0.7486, 0.2505, 0.4829], ["In", 0.488, 0.496, 0.503], ["In", 0.7749, 0.73, 0.4893], ["Sb", 0.1288, 0.3788, 0.437], ["Sb", 0.3969, 0.1169, 0.4305], ["Sb", 0.1009, 0.9002, 0.4415], ["Sb", 0.3878, 0.6306, 0.4451], ["Sb", 0.6214, 0.3933, 0.4459], ["Sb", 0.8766, 0.1238, 0.4383], ["Sb", 0.6371, 0.8705, 0.4478], ["Sb", 0.9005, 0.6062, 0.4429], ["In", 0.0003, 0.2502, 0.391], ["In", 0.2447, 0.996, 0.391], ["In", 0.998, 0.7506, 0.3931], ["In", 0.2584, 0.5095, 0.3926], ["In", 0.5126, 0.2632, 0.3902], ["In", 0.7472, 0.9965, 0.3926], ["In", 0.5079, 0.7578, 0.3939], ["In", 0.7579, 0.5092, 0.3935], ["Sb", 0.125, 0.125, 0.3427], ["Sb", 0.375, 0.375, 0.3427], ["Sb", 0.125, 0.625, 0.3427], ["Sb", 0.375, 0.875, 0.3427], ["Sb", 0.625, 0.125, 0.3427], ["Sb", 0.875, 0.375, 0.3427], ["Sb", 0.625, 0.625, 0.3427], ["Sb", 0.875, 0.875, 0.3427], ["In", 0.0, 0.0, 0.2937], ["In", 0.25, 0.25, 0.2937], ["In", 0.0, 0.5, 0.2937], ["In", 0.25, 0.75, 0.2937], ["In", 0.5, 0.0, 0.2937], ["In", 0.75, 0.25, 0.2937], ["In", 0.5, 0.5, 0.2937], ["In", 0.75, 0.75, 0.2937], ["Sb", 0.125, 0.375, 0.2448], ["Sb", 0.375, 0.125, 0.2448], ["Sb", 0.125, 0.875, 0.2448], ["Sb", 0.375, 0.625, 0.2448], ["Sb", 0.625, 0.375, 0.2448], ["Sb", 0.875, 0.125, 0.2448], ["Sb", 0.625, 0.875, 0.2448], ["Sb", 0.875, 0.625, 0.2448], ["In", 0.0, 0.25, 0.1958], ["In", 0.25, 0.0, 0.1958], ["In", 0.0, 0.75, 0.1958], ["In", 0.25, 0.5, 0.1958], ["In", 0.5, 0.25, 0.1958], ["In", 0.75, 0.0, 0.1958], ["In", 0.5, 0.75, 0.1958], ["In", 0.75, 0.5, 0.1958], ["Sb", 0.125, 0.125, 0.1469], ["Sb", 0.375, 0.375, 0.1469], ["Sb", 0.125, 0.625, 0.1469], ["Sb", 0.375, 0.875, 0.1469], ["Sb", 0.625, 0.125, 0.1469], ["Sb", 0.875, 0.375, 0.1469], ["Sb", 0.625, 0.625, 0.1469], ["Sb", 0.875, 0.875, 0.1469], ["In", 0.002, 0.9931, 0.0959], ["In", 0.2466, 0.2516, 0.1002], ["In", 0.0021, 0.496, 0.0961], ["In", 0.2466, 0.7484, 0.0985], ["In", 0.5065, 0.9943, 0.0998], ["In", 0.7496, 0.2525, 0.0964], ["In", 0.5071, 0.4957, 0.0964], ["In", 0.7615, 0.7391, 0.0962], ["Sb", 0.1164, 0.3542, 0.0478], ["Sb", 0.3677, 0.1161, 0.0561], ["Sb", 0.1273, 0.8662, 0.0451], ["Sb", 0.3633, 0.6119, 0.0514], ["Sb", 0.6286, 0.374, 0.0427], ["Sb", 0.8636, 0.1134, 0.0482], ["Sb", 0.628, 0.8693, 0.0503], ["Sb", 0.8884, 0.6196, 0.0422], ["In", 0.0109, 0.2044, 0.9995], ["In", 0.2625, 0.9958, 0.001], ["In", 0.0086, 0.7495, 0.9882], ["In", 0.2613, 0.4622, 0.0038], ["In", 0.48, 0.2392, 0.0066], ["In", 0.707, 0.0248, 0.0009], ["In", 0.4568, 0.7786, 0.016], ["In", 0.7572, 0.5028, 0.9918], ["Ti", 0.3361, 0.0998, 0.9122], ["O", 0.5733, 0.8589, 0.9109], ["O", 0.2945, 0.0542, 0.8456], ["O", 0.0641, 0.0036, 0.7224], ["O", 0.7392, 0.5308, 0.6724], ["Ti", 0.3173, 0.2257, 0.6417], ["Ti", 0.1191, 0.011, 0.6078], ["O", 0.66, 0.1296, 0.5087], ["O", 0.5981, 0.1118, 0.7474], ["O", 0.1333, 0.1215, 0.5778], ["Hf", 0.8115, 0.2769, 0.7116], ["O", 0.3231, 0.1579, 0.688], ["O", 0.0101, 0.9375, 0.6361], ["O", 0.8602, 0.2713, 0.8769], ["O", 0.3548, 0.971, 0.6885], ["Hf", 0.6209, 0.8991, 0.787], ["O", 0.8402, 0.0458, 0.5397], ["O", 0.4016, 0.1695, 0.9517], ["Ti", 0.3488, 0.9879, 0.8022], ["O", 0.1838, 0.8802, 0.6849], ["O", 0.3882, 0.899, 0.9835], ["Ti", 0.6647, 0.9472, 0.8948], ["O", 0.0242, 0.5743, 0.5547], ["Ti", 0.2789, 0.8082, 0.5794], ["O", 0.2242, 0.7037, 0.8139], ["O", 0.1837, 0.6875, 0.8898], ["O", 0.4879, 0.9962, 0.8072], ["O", 0.7385, 0.9466, 0.7506], ["Ti", 0.7177, 0.4151, 0.6452], ["O", 0.557, 0.0814, 0.6691], ["O", 0.0565, 0.3237, 0.6589], ["O", 0.1534, 0.0892, 0.6563], ["O", 0.8905, 0.4162, 0.7236], ["Ti", 0.2558, 0.7878, 0.8583], ["Hf", 0.8524, 0.7764, 0.8444], ["O", 0.5908, 0.1367, 0.5848], ["O", 0.3751, 0.3647, 0.9816], ["O", 0.7094, 0.4635, 0.8589], ["O", 0.958, 0.2194, 0.7214], ["O", 0.1821, 0.5205, 0.9566], ["Ti", 0.0478, 0.1869, 0.6788], ["O", 0.5607, 0.2918, 0.9447], ["O", 0.027, 0.667, 0.933], ["O", 0.5403, 0.7774, 0.7737], ["Ti", 0.7007, 0.6194, 0.7153], ["Hf", 0.2175, 0.0405, 0.714], ["O", 0.341, 0.073, 0.7573], ["Ti", 0.5638, 0.6362, 0.9388], ["O", 0.6349, 0.0947, 0.8951], ["Ti", 0.6246, 0.0337, 0.626], ["O", 0.0518, 0.1747, 0.5038], ["Hf", 0.1797, 0.3972, 0.8238], ["O", 0.5986, 0.6169, 0.8886], ["Ti", 0.5272, 0.3486, 0.6851], ["Ti", 0.7427, 0.1258, 0.5571], ["O", 0.2179, 0.2948, 0.609], ["O", 0.53, 0.5084, 0.5637], ["Hf", 0.5768, 0.2672, 0.7633], ["O", 0.1393, 0.4957, 0.6289], ["O", 0.5851, 0.1126, 0.9805], ["O", 0.7538, 0.8036, 0.7998], ["Ti", 0.4478, 0.4517, 0.6087], ["O", 0.5814, 0.683, 0.7039], ["O", 0.7415, 0.976, 0.9434], ["Ti", 0.9014, 0.3655, 0.9161], ["O", 0.1876, 0.4664, 0.8752], ["O", 0.4132, 0.8102, 0.5701], ["O", 0.6987, 0.5575, 0.7633], ["Ti", 0.0869, 0.0055, 0.9384], ["O", 0.105, 0.5298, 0.8055], ["Ti", 0.5141, 0.8047, 0.61], ["Ti", 0.8292, 0.1757, 0.8393], ["O", 0.1789, 0.6525, 0.677], ["O", 0.147, 0.7164, 0.7512], ["O", 0.3785, 0.1338, 0.61], ["O", 0.3407, 0.8457, 0.8142], ["O", 0.2309, 0.9246, 0.7636], ["O", 0.0919, 0.8629, 0.9416], ["O", 0.2282, 0.927, 0.6006], ["O", 0.2523, 0.2355, 0.529], ["Ti", 0.5072, 0.7902, 0.7213], ["O", 0.3213, 0.3635, 0.8131], ["Hf", 0.2603, 0.5933, 0.6306], ["O", 0.0031, 0.4565, 0.9073], ["Ti", 0.4618, 0.1729, 0.5698], ["O", 0.944, 0.867, 0.7991], ["O", 0.5778, 0.9234, 0.5988], ["O", 0.4036, 0.5504, 0.6423], ["O", 0.3507, 0.4036, 0.5019], ["O", 0.3161, 0.4767, 0.5838], ["O", 0.3523, 0.8217, 0.8963], ["Ti", 0.1745, 0.1348, 0.8542], ["Hf", 0.8542, 0.0076, 0.6493], ["Ti", 0.5699, 0.1093, 0.8398], ["O", 0.4867, 0.1984, 0.8045], ["O", 0.8845, 0.05, 0.8504], ["O", 0.2243, 0.659, 0.5776], ["Hf", 0.0091, 0.9693, 0.8377], ["O", 0.3573, 0.7754, 0.7255], ["O", 0.9031, 0.206, 0.797], ["O", 0.8756, 0.8159, 0.5217], ["Ti", 0.1115, 0.2272, 0.5453], ["O", 0.5671, 0.3767, 0.8096], ["O", 0.6941, 0.617, 0.9552], ["Ti", 0.0665, 0.7658, 0.8974], ["Ti", 0.317, 0.8406, 0.6762], ["O", 0.9026, 0.4197, 0.5239], ["O", 0.1447, 0.1759, 0.7284], ["O", 0.9501, 0.4586, 0.6084], ["O", 0.3008, 0.7522, 0.6319], ["O", 0.7462, 0.4408, 0.5907], ["Ti", 0.7306, 0.5594, 0.8946], ["O", 0.6677, 0.307, 0.6817], ["O", 0.4684, 0.8199, 0.6619], ["O", 0.7969, 0.4555, 0.9334], ["Ti", 0.1123, 0.6845, 0.5475], ["Hf", 0.7181, 0.4433, 0.7998], ["Ti", 0.0676, 0.6534, 0.7065], ["Ti", 0.4396, 0.8757, 0.9303], ["O", 0.7548, 0.0931, 0.6123], ["O", 0.7729, 0.8601, 0.8848], ["O", 0.5981, 0.6983, 0.6024], ["O", 0.0067, 0.7072, 0.8465], ["O", 0.4524, 0.0127, 0.9118], ["O", 0.4279, 0.3149, 0.5695], ["O", 0.9407, 0.2925, 0.9572], ["O", 0.791, 0.2564, 0.5474], ["Hf", 0.9764, 0.4771, 0.7691], ["O", 0.5474, 0.9309, 0.7284], ["O", 0.7794, 0.1255, 0.6999], ["O", 0.4278, 0.4043, 0.8901], ["O", 0.4826, 0.7409, 0.9568], ["Hf", 0.4477, 0.3234, 0.8402], ["Ti", 0.5407, 0.153, 0.93], ["O", 0.9539, 0.1299, 0.6486], ["O", 0.4037, 0.3366, 0.6491], ["Ti", 0.948, 0.6087, 0.6029], ["O", 0.1442, 0.3898, 0.5481], ["O", 0.1454, 0.8685, 0.8582], ["Ti", 0.2981, 0.3652, 0.5505], ["O", 0.074, 0.3579, 0.7756], ["O", 0.7036, 0.9622, 0.6655], ["O", 0.5423, 0.4091, 0.7301], ["O", 0.8126, 0.6474, 0.87], ["Hf", 0.0472, 0.2064, 0.7743], ["Ti", 0.261, 0.7919, 0.7687], ["O", 0.9683, 0.6081, 0.6591], ["O", 0.1108, 0.0862, 0.9833], ["O", 0.1967, 0.8042, 0.5325], ["O", 0.866, 0.4467, 0.8055], ["O", 0.2463, 0.1985, 0.8927], ["O", 0.0891, 0.0735, 0.8072], ["Hf", 0.9278, 0.8587, 0.5729], ["O", 0.4784, 0.1917, 0.8764], ["O", 0.8218, 0.6376, 0.5901], ["O", 0.5731, 0.4291, 0.6371], ["Hf", 0.4545, 0.082, 0.7147], ["O", 0.6821, 0.6294, 0.5213], ["O", 0.4389, 0.0971, 0.5277], ["O", 0.1274, 0.2525, 0.831], ["Hf", 0.8567, 0.837, 0.7469], ["O", 0.0596, 0.513, 0.7152], ["O", 0.8424, 0.3464, 0.657], ["O", 0.9725, 0.6362, 0.7679], ["O", 0.0187, 0.739, 0.5883], ["O", 0.9993, 0.2889, 0.5775], ["O", 0.647, 0.9737, 0.8398], ["Hf", 0.9667, 0.4509, 0.672], ["O", 0.9913, 0.7802, 0.7128], ["O", 0.9549, 0.8654, 0.8833], ["O", 0.4838, 0.2356, 0.7153], ["Ti", 0.4649, 0.3951, 0.9406], ["Ti", 0.8765, 0.3655, 0.5693], ["O", 0.7256, 0.3153, 0.7609], ["O", 0.6845, 0.176, 0.8243], ["O", 0.9494, 0.0178, 0.9436], ["Ti", 0.0369, 0.9007, 0.6904], ["Ti", 0.0814, 0.6649, 0.8015], ["O", 0.8251, 0.8996, 0.6095], ["O", 0.8892, 0.9334, 0.7005], ["O", 0.5092, 0.5176, 0.9576], ["Ti", 0.1174, 0.541, 0.912], ["O", 0.7867, 0.7228, 0.7205], ["O", 0.032, 0.9626, 0.5586], ["Ti", 0.8656, 0.9113, 0.9297], ["O", 0.8785, 0.8214, 0.9672], ["O", 0.1284, 0.6332, 0.4961], ["Ti", 0.1036, 0.3779, 0.6058], ["Hf", 0.6746, 0.5873, 0.5753], ["O", 0.0859, 0.0571, 0.8852], ["Ti", 0.6808, 0.0353, 0.7126], ["O", 0.2484, 0.015, 0.9376]]}, "definitions": "The barrier for holes is the channel's valence edge less the insulator's, and that for electrons is the insulator's conduction edge less the channel's. By our own rule, the glass's valence edge passes over one filled level for every 20 anions, which in oxides usually puts it 0.2 to 0.7 eV under the highest, and with nitrogen can put it further. Its conduction edge passes over up to as many empty levels that are spread over fewer than ten atoms.", "notes_on_the_results": {"caveats": ["The channel has next to no gap in this calculation, and any that the real one has would lower the barrier for electrons."]}, "run_times": ["r²SCAN and HSE06 on the channel's crystal in our DFT code (8 atoms): 59 s on 16 vCPUs (AMD EPYC).", "melt, quench and vibrations of the glass with PET-MAD, 6 runs (102 atoms): 1,561 to 2,541 s each on 4 vCPUs (AMD EPYC).", "r²SCAN relaxation of the glass in our DFT code, 6 runs (102 atoms): 176 to 588 s each on 16 vCPUs (AMD EPYC).", "levels of the glass in our DFT code, once with HSE06 and twice with dielectric-dependent PBE0, 6 runs (102 atoms): 340 to 670 s each on 16 vCPUs (AMD EPYC).", "melt and quench of the insulator on the channel with PET-MAD, 10 runs (280 atoms): 1,300 to 1,727 s each on 16 vCPUs (AMD EPYC, Intel Xeon).", "r²SCAN relaxation of the stack in our DFT code, 10 runs (280 atoms): 695 to 1,142 s each on 16 vCPUs (AMD EPYC, Intel Xeon)."]}